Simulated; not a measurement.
{"formula": "CaC2O4", "space_group": "C2/m", "property": "band gap", "method": {"name": "HSE06, without phonons or spin–orbit coupling, but for the values that name the coupling", "program": "dft", "known_error": "In our tests on crystals other than halides to which it gave 4 to 6 eV, HSE06 missed 14 measured band gaps by 0.4 eV on average, nearly always too narrow, and 28 edges of absorption by as much, either way."}, "notes": ["HSE06's band edges were sought on its k-mesh, at points where the ground state's bands lie at or near their edges, and where its own levels pointed to a narrower gap. So a place that symmetry doesn't fix is usually taken from those bands, and is only rough.", "Coordinates of k are in the reciprocal axes of the conventional cell."], "structure": {"cell": {"a": 9.752, "b": 7.369, "c": 6.215, "beta": 101.65}, "sites": [["Ca", "4i", 0.1789, 0, 0.9661], ["C", "4g", 0, 0.3942, 0], ["C", "4i", 0.0695, 0, 0.4559], ["O", "4i", 0.0547, 0, 0.2492], ["O", "4i", 0.182, 0, 0.5917], ["O", "8j", 0.1122, 0.3182, 0.9818]], "relaxed_in": "r²SCAN", "starting_structure": "a calculated one from the Open Quantum Materials Database"}, "values": {"band_gap_eV": 4.94, "gap_type": "indirect", "valence_top_at": "zone-boundary point k = (1, 0, 0)", "conduction_bottom_at": "near k = (0.04, 0.4, −0.49)", "least_direct_gap_eV": 5.09, "least_direct_gap_at": "near k = (0.02, 0.41, 0.49)", "band_gap_with_spin_orbit_eV": 4.94}, "ground_state": {"method": "r²SCAN", "program": "dft", "energy_above_hull_meV_per_atom": 70, "band_gap_eV": 3.6, "magnetic_order": "none"}, "notes_on_the_results": {"notes": ["Spin–orbit coupling doesn't change the gap in r²SCAN on this structure, and so is taken not to change HSE06's."]}, "run_times": {"this_property": ["HSE06 single point with band energies (14 atoms, 3×3×3 k-mesh, bands at 7 k-points): 13 s on 16 vCPUs (AMD EPYC).", "r²SCAN+SOC single point with band energies (14 atoms, 45 k-points, with a search for the band edges over many further k-points): 12 s on 16 vCPUs (AMD EPYC).", "Together these used 6.7 vCPU-minutes.", "Of these, the runs added for a study of the band edges with spin–orbit coupling (methods run: r²SCAN+SOC) used 3.2 vCPU-minutes.", "A calculation may also rest on runs that weren't added for it."]}}